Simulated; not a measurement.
{"formula": "Ca3Ni2Cu2Sb4", "space_group": "P-3m1", "property": "optical response and colour of a metal", "method": {"name": "r²SCAN", "program": "dft", "known_error": "In our tests on 21 metals, its reflectance near 633 nm missed the measured one by 4 percentage points in the median, but by 19 to 28 in copper, TiN and AuAl₂, and in an earlier test by 38 in VN."}, "notes": ["The spectrum is that of independent particles, without local fields or spin–orbit coupling. The free electrons' damping isn't calculated, but taken as 0.1 eV. The transitions between bands are smeared by 0.1 eV, and their lifetimes, which would smooth peaks and dips, are left out.", "A reflectance is a flat surface's at normal incidence, and the colour is that of its mirror reflection in daylight. They and ε are means over polarisations. The film is free-standing and has that mean ε, and the sunlight is AM1.5G. The sphere is far smaller than the wavelength, and a value for a range is a mean over photon energy. The dip is the lowest clear local minimum from 390 to 750 nm, and its place is only rough.", "The lowest plasmon is taken as the first energy at which ε₁ rises through zero with an ε₂ under 2, or under 5 if that zero is sharp. The strongest peak of energy loss can lie far higher. Over 8 eV ε₁ often grazes zero, so the plasmon can be many eV wide, and another zero could have counted. Its energy hasn't been tested against measurement."], "values": {"unscreened_plasma_energy_of_free_electrons_eV": 3.19, "least_unscreened_plasma_energy_over_polarisations_eV": 0.6, "polarisation_of_plasmon_and_onset": "across c", "lowest_plasmon_eV": 13.84, "interband_onset_eV": null, "reflectance_percent": {"450 nm": 41, "550 nm": 36, "633 nm": 28, "650 nm": 30}, "permittivity_at_633_nm": {"ε1": 4.9, "ε2": 6.4}, "dip_in_reflectance": {"wavelength_nm": 630, "reflectance_percent": 28}, "interband_ε2": {"0.5 eV": 18, "0.75 eV": 13, "1 eV": 12, "1.25 eV": 14, "1.5 eV": 13, "2 eV": 6.2, "3 eV": 12, "5 eV": 7.3}, "colour_CIELAB": {"L*": 66, "a*": -5, "b*": -8, "C*": 9}, "sunlight_absorbed_by_an_opaque_piece_percent": 57, "daylight_through_a_10_nm_film_percent": 41, "width_of_hyperbolic_range_eV": 0.58, "absorption_of_a_small_sphere_in_water_um2_per_um3": {"400 to 700 nm": 14, "700 to 1350 nm": 9.7}, "mean_interband_ε2_from_800_to_2500_nm": 13}, "structure": {"cell": {"a": 4.33, "c": 15.435}, "sites": [["Ca", "1a", 0, 0, 0], ["Ca", "2c", 0, 0, 0.2748], ["Ni", "2d", "1/3", "2/3", 0.4348], ["Cu", "2d", "1/3", "2/3", 0.8566], ["Sb", "2d", "1/3", "2/3", 0.1356], ["Sb", "2d", "1/3", "2/3", 0.5949]], "relaxed_in": "r²SCAN", "starting_structure": "a calculated one from the Alexandria database"}, "ground_state": {"method": "r²SCAN", "program": "dft", "energy_above_hull_meV_per_atom": 68, "magnetic_order": "none"}, "notes_on_the_results": {"notes": ["The free electrons' plasma energy is 3.19 eV (3.9 across c and 0.6 along c). The plasmon is given for light polarised across c, where the crystal conducts best. That polarisation's ε₁ first rises through zero at 1.09 eV, but with an ε₂ of 9.3 that is too damped to count as a plasmon. The lowest zero that is sharp, or has little loss, is the plasmon at 13.84 eV.", "Up to 8 eV, the mean ε₂ of the transitions between bands has local peaks of 15 at 1.3 eV and 13 at 2.6 eV. For light polarised across c, the ε₂ of the transitions between bands is already over 1 at 0.3 eV, the lowest energy that is looked at, so no onset is given. A clear window, in which it stays under 1 just above the plasmon, is looked for only where the plasmon lies under 5 eV.", "Between 0.5 and 5 eV, a small sphere of it in water absorbs with its most prominent peak at 1.84 eV, where its cross-section for each volume is 15 μm² per μm³ and ε is 1.9 + 8.5i for the polarisation that absorbs most. By 5 eV that cross-section has risen further, to 66. The sphere's plasmon needs ε₁ near −3.5 and a small ε₂.", "From 0.3 eV, the lowest energy that is looked at, to 0.88 eV the crystal is hyperbolic: ε₁ is negative for one polarisation and positive for another, and in both larger in size than ε₂. The loss matters least at 0.31 eV, where ε is −120 + 75i across c and 20 + 10i along c. Its upper end is set by the negative ε₁, and just beyond it ε is −11 + 11i across c."]}, "run_times": {"this_property": ["r²SCAN single point with independent-particle optics (11 atoms, 300 k-points, 180 bands, k·p interpolation between the k-points): 79 s on 4 vCPUs (AMD EPYC)."]}}